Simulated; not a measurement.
{"formula": "SrPd2F8", "space_group": "C2/m", "property": "electric field gradients and quadrupole couplings", "method": {"name": "r²SCAN", "program": "dft", "known_error": "In our tests on 74 crystals, none a known magnet or with a U, 83 quadrupole couplings lay typically 10% from the measured ones, but small ones can be far off, and in four salts with nearly degenerate d orbitals Fe's Mössbauer splittings were mostly 1.6 to 3 times too large."}, "notes": ["The gradients are for atoms at rest. Vzz is the tensor's principal value of largest size. A coupling is the size of eQVzz/h, for the isotope's tabulated quadrupole moment Q (Stone, IAEA, INDC(NDS)-0833, 2021). A site's number counts its element's sites in the structure's order.", "The gradients are those of the magnetic state, whose order, uneven filling of the orbitals or slight distortion can give a site a gradient or an asymmetry that the structure's symmetry forbids. Where it makes a site's atoms differ, the largest is given. An NQR line leaves out the hyperfine field of that order, which would split it.", "The remaining notes are on the crystal's structure and ground state.", "r²SCAN can choose the wrong magnetic order, or give one to a crystal that really has none."], "caution": "The crystal's structure or ground state is in some doubt; see the notes after the results.", "values": {"sites": {"Sr": {"Vzz_1e21_V_per_m2": 7.29, "asymmetry": 0.37, "Vzz_axis": "at 75° to its shortest bond (to F)", "isotope": "87Sr", "quadrupole_coupling_size_MHz": 53.7, "highest_NQR_line_MHz": 8.86}, "Pd": {"Vzz_1e21_V_per_m2": null}, "F1": {"Vzz_1e21_V_per_m2": 20.4, "asymmetry": 0.15}, "F2": {"Vzz_1e21_V_per_m2": -15.7, "asymmetry": 0.15}, "F3": {"Vzz_1e21_V_per_m2": 20.1, "asymmetry": 0.01}}}, "structure": {"cell": {"a": 9.781, "b": 7.66, "c": 4.47, "beta": 97.59}, "sites": [["Sr", "2a", 0, 0, 0], ["Pd", "4i", 0.3818, 0, 0.7285], ["F", "4i", 0.1836, 0, 0.696], ["F", "4i", 0.4097, 0, 0.2351], ["F", "8j", 0.1159, 0.2487, 0.2634]], "relaxed_in": "r²SCAN", "starting_structure": "a calculated one from the Alexandria database"}, "ground_state": {"method": "r²SCAN", "program": "dft", "energy_above_hull_meV_per_atom": 89, "magnetic_order": "antiferromagnetic"}, "notes_on_the_results": {"notes": ["In 10²¹ V/m², Vzz comes out as +3.93 (asymmetry 0.39) at Pd. That isn't given as a value, since it's what is left of large parts that cancel, on which our codes have disagreed.", "The remaining notes are on the crystal's structure and ground state.", "Without a U, the gap in r²SCAN of a compound with moments on an open d shell can be several times too narrow."]}, "run_times": {"this_property": ["r²SCAN single point with electric field gradients (22 atoms, 120 k-points, spin-polarised): 34 s on 16 vCPUs (AMD EPYC)."]}}